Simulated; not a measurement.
{"formula": "Ba3Al10TiO20", "space_group": "C2/m", "property": "orbital make-up of the electronic states", "method": {"name": "r²SCAN, with Löwdin's projections of the states", "program": "our DFT code", "known_error": "In our tests on 61 crystals, our DFT code and VASP agreed within 0.05 eV on a centre and 1 point on a share nine times in ten, but another choice of orbitals often changes a share by 10 to 60% of itself, and typically moves a centre by 0.1 eV, or by 0.3 for an early metal's d and 0.7 for a metal's p."}, "notes": ["Our DFT code projects the states on free atoms' orbitals, made orthogonal by Löwdin's method, and our own script averages over energy, so counts and shares are approximate.", "A shell's centre is the mean energy of the middle 80% of its filled states, over all its element's atoms, and its marks are the means around their 10% and 90% points. Its count includes its share of the bonds, so a formally empty shell has one too.", "What a shell has below the lowest energy that is counted, as in the 2s bands of N, O and F, is left out, so its count can be short.", "Energies are from the valence-band top, and states are counted down to −12 eV, or −17 for Ba 5p. A shell may have gaps between its marks, so its centre is a mean and needn't be a level. Weight in a distant band can pull a mark far out, and the centre too.", "The shares of the highest filled and the lowest empty state are means over any states that are degenerate with them. Those within 0.3 eV can differ, since a flatter band nearby can outweigh that state.", "The rest of the states lies in shells that aren't named, such as most elements' outer s, or in no orbital, as between the atoms. Most metals' empty p shells aren't projected on, so their neighbours' counts and shares take in part of that weight.", "The empty d shell of Ba is projected on for the shares, and not for the counts.", "The d shell of Ba is wide enough to take in part of the neighbours' states, so its weight in the filled states can be too high.", "These states are calculated without spin–orbit coupling, which would split Ba 5p.", "The remaining notes are on the crystal's structure and ground state.", "In a wide-gap oxide of Ti, V, Nb, Ta, Mo or W, the gap in r²SCAN is typically 0 to 15% below the measured edge of absorption, by our tests."], "structure": {"cell": {"a": 15.604, "b": 11.39, "c": 4.982, "beta": 107.88}, "sites": [["Ba", "2a", 0, 0, 0], ["Ba", "4i", 0.2785, 0, 0.2514], ["Al", "4h", 0, 0.3637, 0.5], ["Al", "8j", 0.1366, 0.2863, 0.1637], ["Al", "8j", 0.1466, 0.1396, 0.6589], ["Ti", "2b", 0, 0.5, 0], ["O", "4i", 0.1061, 0, 0.5339], ["O", "4i", 0.4372, 0, 0.6066], ["O", "8j", 0.071, 0.3769, 0.8875], ["O", "8j", 0.0849, 0.2552, 0.4328], ["O", "8j", 0.1387, 0.1509, 0.0015], ["O", "8j", 0.2392, 0.3563, 0.3111]], "relaxed_in": "r²SCAN", "starting_structure": "a calculated one from the Materials Project"}, "values": {"filled_shells": {"Ba 5p": {"electrons_per_atom": 5.9, "centre_eV": -10.0, "lower_mark_eV": -10.1, "upper_mark_eV": -8.8}, "Al 3p": {"electrons_per_atom": 0.7, "centre_eV": -3.26, "lower_mark_eV": -5.3, "upper_mark_eV": -1.5}, "Ti 3d": {"electrons_per_atom": 1.9, "centre_eV": -3.13, "lower_mark_eV": -5.3, "upper_mark_eV": -1.3}, "O 2p": {"electrons_per_atom": 5.2, "centre_eV": -2.14, "lower_mark_eV": -4.7, "upper_mark_eV": -0.5}}, "shares_within_0.3_eV_of_the_valence_band_top_percent": {"O 2p": 96, "Ba 5d": 1, "Al 3p": 1, "the rest": 2}, "shares_within_0.3_eV_of_the_conduction_band_bottom_percent": {"Ti 3d": 84, "O 2p": 11, "Al 3p": 1, "Ba 5d": 1, "the rest": 4}, "shares_of_the_highest_filled_state_percent": {"O 2p": 97, "Al 3p": 1, "the rest": 1}, "shares_of_the_lowest_empty_state_percent": {"Ti 3d": 85, "O 2p": 8, "Ba 5d": 1, "Al 3p": 1, "the rest": 5}}, "ground_state": {"method": "r²SCAN", "program": "our DFT code", "energy_above_hull_meV_per_atom": 9, "magnetic_order": "none"}, "notes_on_the_results": {"notes": ["The highest energy at which Ba 5p holds most of the states is −9.79 eV, and the next band begins 3.50 eV above that."]}, "run_times": {"this_property": ["Our DFT code, r²SCAN single point with density of states, 2 runs (34 atoms, 54 k-points, 432-point k-mesh for the density of states): 55 to 56 s each on 16 vCPUs (AMD EPYC).", "Of these, the runs added for the analysis of the shells (methods run: r²SCAN) used 15 vCPU-minutes.", "Of these, the runs added for the analysis of the band edges (methods run: r²SCAN) used 15 vCPU-minutes.", "A calculation may also rest on runs that weren't added for it."]}}